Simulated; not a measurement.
{"formula": "BaMo(PO4)2", "space_group": "P-3", "property": "magnetic ordering temperature, exchange couplings and magnons", "method": {"name": "r²SCAN+U (U = 2.7 eV on Mo) fit to collinear orders' energies, with a classical Monte Carlo", "program": "The DFT code and UppASD 6.0.2", "known_error": "On oxides and fluorides with a U it was mostly too low, and came within a quarter of the measured ordering temperature for 7 of 9 in our first test but only 1 of 11 in a second, where it gave 0.1 to 2 times the measured one, and it was far too high for a ferromagnetic iodide."}, "notes": ["These values belong to the calculated collinear order, which may well not be the real one, and another order would have others.", "The couplings are from the energies of collinear orders, with the relaxed crystal held. 6 runs were made, in cells of up to 24 atoms. The k-meshes have 32 to 36 points.", "They are fitted to E = −Σ J e·e over pairs of unit vectors, so a positive J favours parallel spins. There are 3 couplings, out to 9.2 Å, which take in those of longer bonds. The fit has no separate term for 2 bonds within that reach, the shortest at 8.50 Å, so their couplings are either missing or taken in by others. They have as many terms as there are energies, so nothing tests the fit.", "The model leaves out anisotropy, which can hold a collinear order against a small gain.", "The Curie–Weiss temperature is much rougher than an ordering temperature, and can have the wrong sign where couplings compete.", "A coupling's neighbours are the number of such pairs that an atom of its first site has, on average.", "With the same couplings, quantum spins S would have mean-field and Curie–Weiss temperatures (S + 1)/S times as large as these classical ones.", "With a U the couplings and magnons may still be too strong. Classical spins order too low, which can hide that in the temperature.", "The remaining notes are on the crystal's structure and ground state.", "The gap in r²SCAN+U may be too narrow, but a U on Mo or W can also open a gap in a crystal that is really a metal.", "r²SCAN+U can choose the wrong magnetic order, or give one to a crystal that really has none."], "caution": "Some of these results are doubtful; see the notes after them.", "values": {"curie_temperature_K": null, "mean_field_temperature_K": null, "curie_weiss_temperature_K": 4.5, "model_keeps_the_order": false, "magnon_bandwidth_meV": null, "mean_spins_with_what_they_induce_μB": {"Mo": 2.0}, "chief_couplings": [{"pair": "Mo–Mo", "distance_Å": 4.91, "neighbours": 6, "J_meV": 0.2}, {"pair": "Mo–Mo", "distance_Å": 7.82, "neighbours": 2, "J_meV": -0.01}, {"pair": "Mo–Mo", "distance_Å": 9.24, "neighbours": 6, "J_meV": 0.0}]}, "measured": ["Measured on BaMo(PO4)2 (C2/m): Curie-Weiss temperature -111 K (give or take 11, from the magnetic susceptibility, on a polycrystal)."], "structure": {"cell": {"a": 4.908, "c": 7.824}, "sites": [["Ba", "1a", 0, 0, 0], ["Mo", "1b", 0, 0, 0.5], ["P", "2d", "1/3", "2/3", 0.2739], ["O", "2d", "1/3", "2/3", 0.0805], ["O", "6g", 0.0619, 0.3487, 0.339]], "relaxed_in": "r²SCAN+U (U = 2.7 eV on Mo)", "starting_structure": "a calculated one from the Alexandria database"}, "ground_state": {"method": "r²SCAN+U", "program": "dft", "energy_above_hull_meV_per_atom": 6, "magnetic_order": "ferromagnetic", "kind_of_order_is_decided_in_this_method": false}, "notes_on_the_results": {"notes": ["All of one atom's couplings add up to: Mo +1.16 meV.", "Cooled in UppASD, the model ends in another collinear order, 0.03 meV per spin below this order. That gain is 4.6% of the cooled state's energy. In that state the Mo–Mo pairs at 7.82 Å that are parallel in this order have a mean cosine of −1.00, and the Mo–Mo pairs at 9.24 Å that are parallel in this order have a mean cosine of −1.00.", "In a classical Monte Carlo (UppASD) the cooled state orders at 2.9 K, against 4.7 K in mean field. Since that state isn't the collinear order that was calculated, neither of its temperatures is given as a value.", "The remaining notes are on the crystal's structure and ground state.", "The crystal lies 6 meV per atom above another structure of this formula, one from the Materials Project in space group P-1.", "The magnetic order is undecided, since the lowest states are too close to rank with confidence."]}, "run_times": {"this_property": ["r²SCAN+U single point, 4 runs (24 atoms, spin-polarised): from 11 s (32 k-points) to 14 s (36 k-points) on 16 vCPUs (AMD EPYC), summing to 48 s.", "r²SCAN+U single point, 2 runs (24 atoms, 36 k-points, spin-polarised): 19 s each on 4 vCPUs (AMD EPYC).", "UppASD, classical Heisenberg Monte Carlo temperature scan with the model's ground state (1 spin and 7 couplings per cell, supercells of some thousands of spins): 49 s on 16 vCPUs (AMD EPYC).", "Together these used 28 vCPU-minutes."]}}